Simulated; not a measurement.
{"material": "amorphous SiO₂/largely crystalline HfO₂ with an oxide layer of W, at 3.6×10¹⁴ cations/cm²", "family": "thinner and thicker dipole layers between amorphous silica and largely crystalline hafnia", "design": {"dopant": "W", "codopant": null, "share": 50, "cations": 4}, "added_cations_1e14_per_cm2": {"W": 3.63}, "method": "Learned potentials made this structure. NEP89 quenched the two films, and PET-MAD relaxed them, and then, with every mass set to 25 u, melted the middle of the stack at 5000 K, held it at 3200 K for 4.5 ps, cooled it to 1400 K in 9 ps and then to 100 K, and relaxed it. r²SCAN at 500 eV (PAW, Γ point, dipole correction) then relaxed it for up to 12 steps, towards 0.12 eV/Å. Atoms tagged 0 stayed where the potentials put them, and those tagged 2 moved as one body. The undoped stacks' and crystalline oxides' values were calculated beforehand in the DFT code, with the same PAW files. A threshold shift is the vacuum step of a blank, which is the same stack with a layer of HfO₂, less this stack's. The blank's layer has as many cations as this one. What HSE06 adds to the blank is taken from a blank with eight. No cell was tested for whether bonds still join the silica to the hafnia.", "check_against_measurements": "At this dose the method failed its check. With La, Al and Y, mean shifts from the blank were 0.165 V off, where predicting no shift gives 0.166, though the three came out in the measured order. From the stack with no layer, which wasn't the check's zero, they were 0.05 V off. The measured values were interpolated or scaled from other doses, and the other elements and quantities are unchecked at this one. No measured shift was compared for W.", "limits": "There is no silicon channel, gate metal or fixed charge, and the layer was put at the interface by hand. The potentials have no explicit long-range electrostatics. PET-MAD's energies favour large dipoles more than r²SCAN's do, so it probably exaggerates differences between layers. The slab's free faces can set its gap. The melt's height is fixed by an assumed volume for each oxide, which the added thickness mostly repeats.", "note": "This is one small glass. Its step scatters from glass to glass by 0.6 to 1.2 V, depending on the layer, so only the mean of many is a prediction. A state's shares are as the DFT code divides it among the atoms, and another division would give other shares.", "zero_of_the_shifts": "The blank only adds HfO₂ to HfO₂, which should shift nothing, yet its vacuum step lies 0.21 ± 0.05 V from that of the stack with no layer, for an unknown cause. So the zero of these shifts is unsure by about that much, and those from the blank were mostly more negative than the measured ones. This layer's mean shift is negative from the blank and positive from the stack with no layer, so the calculation doesn't show which way it moves a threshold.", "threshold_shift_of_all_cells_V": {"mean": -0.189, "standard_error": 0.075, "cells": 126, "mean_from_the_stack_with_no_layer": 0.023}, "r2SCAN": {"vacuum_step_hafnia_less_silica_eV": -1.267, "slab_gap_eV": 3.395, "highest_filled_state_shares": {"O": 0.95, "Si": 0.0, "Hf": 0.05, "W": 0.0}, "lowest_empty_state_shares": {"O": 0.37, "Si": 0.0, "Hf": 0.08, "W": 0.55}, "threshold_shift_V": 0.976, "largest_force_left_eV_per_angstrom": 0.243, "dopants": {"W": {"effective_coordination_number": 4.25, "oxygen_bond_angstrom": 1.815, "share_of_its_oxygens_on_Si": 0.11, "share_of_its_oxygens_on_Hf": 0.74}}, "Si_O_Si_bridges": 45, "oxygens_on_one_Si": 6, "O_O_bonds": 0}, "structure_from_the_learned_potentials": {"cell_angstrom": [10.5, 10.5, 28.0], "elements": "O O O O Si O O Si O Si O Si O O O O O Si Si O O Si Si Si O Si O O O Si O O O Si Si O O O Si O Si O O Si O Si O O Si O O O O O Si O O O O O O Si O Si Si O O O Si O O Si O O Hf O O O O O Hf O Hf Hf O O O Hf Hf O Hf Hf O O Hf Hf O O O O O O O O O Hf O O Hf Hf O O O O O O O Hf O O O Hf Hf Hf O Hf Hf O O O Hf O O O Hf O O O Hf O Hf O Hf O O O O W O O W O O W O O O O W O", "tags": "1110101011001110101010100111111101010000011100000000000110011100111100011122121222121121222221111111221212212122121121211121112222122112211121221111111111111111", "positions_angstrom": [[3.048, 5.392, 11.171], [7.841, 7.866, 9.769], [9.618, 1.997, 11.799], [5.884, 2.443, 5.278], [0.639, 1.632, 11.326], [0.564, 1.267, 5.193], [6.992, 2.68, 11.955], [8.22, 1.629, 8.078], [9.04, 5.868, 8.691], [4.623, 5.101, 10.615], [4.979, 0.571, 7.043], [3.121, 4.092, 7.461], [7.681, 7.131, 12.5], [0.733, 9.074, 9.772], [9.399, 9.0, 11.626], [8.508, 2.124, 5.038], [0.991, 0.107, 11.828], [9.2, 8.319, 5.655], [1.698, 8.232, 8.794], [8.0, 7.351, 5.049], [5.624, 0.98, 9.574], [5.835, 0.018, 8.296], [8.591, 7.66, 11.236], [1.862, 1.843, 8.555], [3.276, 1.653, 5.409], [4.552, 7.751, 8.818], [8.27, 1.922, 9.638], [3.127, 4.867, 8.853], [0.617, 4.549, 10.066], [1.993, 5.38, 9.918], [8.616, 4.226, 10.719], [1.445, 6.716, 9.263], [7.012, 6.582, 7.326], [9.634, 5.269, 10.063], [3.934, 6.487, 5.948], [3.221, 8.563, 9.283], [9.583, 1.3, 7.275], [5.411, 6.386, 5.254], [4.66, 1.943, 6.228], [0.157, 7.94, 5.006], [6.974, 6.236, 5.725], [1.291, 7.951, 12.286], [3.172, 1.712, 9.432], [8.354, 2.676, 11.059], [1.915, 0.639, 7.464], [9.534, 1.0, 5.671], [1.792, 3.168, 7.593], [2.84, 7.321, 5.089], [8.152, 7.243, 8.286], [7.395, 0.229, 7.89], [2.162, 9.77, 5.203], [4.149, 7.168, 7.389], [7.429, 4.682, 5.407], [3.195, 5.057, 6.173], [1.643, 8.293, 5.586], [4.215, 0.878, 11.644], [4.989, 6.484, 9.751], [9.048, 9.944, 5.404], [7.467, 2.858, 7.32], [9.717, 6.508, 11.093], [4.801, 3.461, 10.245], [5.974, 3.781, 12.643], [4.41, 3.12, 7.317], [1.981, 0.748, 5.818], [4.486, 1.852, 10.316], [0.69, 1.723, 9.676], [5.643, 8.939, 8.615], [1.678, 2.621, 12.047], [7.337, 3.072, 5.712], [9.196, 7.953, 7.258], [1.437, 8.235, 7.183], [0.53, 9.102, 11.418], [5.449, 4.149, 17.148], [0.67, 8.923, 19.285], [2.248, 0.75, 22.566], [0.496, 7.148, 22.99], [5.383, 0.264, 14.204], [2.252, 9.996, 20.982], [7.496, 3.451, 19.362], [5.749, 10.004, 20.978], [9.248, 0.751, 22.564], [5.749, 7.477, 21.179], [9.07, 9.912, 18.77], [5.748, 0.753, 22.563], [7.777, 5.777, 18.361], [2.364, 6.845, 18.483], [5.748, 2.227, 21.173], [6.104, 4.917, 18.853], [7.5, 8.59, 21.462], [7.499, 4.708, 22.935], [5.748, 6.003, 22.567], [0.5, 3.336, 21.464], [4.0, 4.707, 22.939], [0.519, 3.714, 19.417], [2.304, 7.024, 13.798], [2.621, 3.237, 13.688], [6.623, 6.611, 15.34], [3.887, 9.025, 19.373], [4.051, 6.685, 16.301], [3.945, 5.942, 13.852], [0.499, 4.706, 22.935], [9.249, 7.472, 21.169], [1.544, 5.018, 13.951], [7.502, 7.15, 22.989], [7.525, 0.598, 18.274], [7.5, 3.34, 21.461], [2.249, 7.469, 21.176], [1.009, 2.882, 15.236], [3.998, 8.588, 21.466], [9.176, 4.44, 18.754], [7.499, 9.958, 22.937], [0.497, 9.956, 22.933], [1.243, 6.949, 15.573], [2.249, 2.219, 21.174], [4.267, 0.998, 18.441], [9.275, 5.38, 14.841], [3.997, 7.149, 22.994], [0.547, 4.865, 15.74], [9.25, 2.222, 21.175], [9.504, 8.679, 17.328], [3.816, 3.768, 19.198], [2.054, 4.935, 18.925], [3.998, 3.339, 21.464], [5.086, 5.1, 15.228], [3.896, 3.377, 15.385], [2.311, 10.353, 18.758], [2.248, 5.999, 22.568], [5.748, 4.755, 20.98], [3.998, 1.899, 22.99], [4.0, 9.957, 22.939], [3.788, 2.785, 17.338], [7.498, 1.9, 22.988], [9.246, 10.0, 20.979], [2.186, 1.387, 17.15], [5.894, 10.18, 18.826], [9.25, 4.749, 20.978], [0.499, 1.897, 22.993], [4.917, 6.586, 18.808], [0.7, 7.75, 17.45], [2.196, 4.138, 17.136], [9.248, 6.002, 22.561], [3.405, 8.876, 13.63], [0.5, 8.585, 21.461], [2.251, 4.748, 20.983], [6.546, 4.34, 14.051], [2.448, 9.008, 17.252], [10.057, 0.634, 15.797], [8.069, 6.659, 14.305], [4.471, 3.202, 12.868], [9.749, 3.318, 17.054], [3.936, 0.09, 13.329], [0.122, 5.766, 17.745], [5.348, 8.926, 17.307], [4.038, 7.733, 17.733], [2.773, 1.155, 14.133], [0.181, 0.865, 18.418], [8.873, 8.067, 14.758], [7.43, 8.832, 19.413], [0.343, 1.804, 16.725], [5.787, 5.139, 11.732]]}, "structure_after_r2SCAN": {"cell_angstrom": [10.5, 10.5, 28.0], "elements": "O O O O Si O O Si O Si O Si O O O O O Si Si O O Si Si Si O Si O O O Si O O O Si Si O O O Si O Si O O Si O Si O O Si O O O O O Si O O O O O O Si O Si Si O O O Si O O Si O O Hf O O O O O Hf O Hf Hf O O O Hf Hf O Hf Hf O O Hf Hf O O O O O O O O O Hf O O Hf Hf O O O O O O O Hf O O O Hf Hf Hf O Hf Hf O O O Hf O O O Hf O O O Hf O Hf O Hf O O O O W O O W O O W O O O O W O", "tags": "1110101011001110101010100111111101010000011100000000000110011100111100011122121222121121222221111111221212212122121121211121112222122112211121221111111111111111", "positions_angstrom": [[3.104, 5.369, 11.179], [7.922, 8.063, 9.673], [9.621, 2.191, 11.807], [5.884, 2.443, 5.278], [0.666, 1.981, 11.338], [0.564, 1.267, 5.193], [7.006, 2.832, 12.028], [8.22, 1.629, 8.078], [9.034, 5.928, 8.75], [4.68, 5.176, 10.585], [4.979, 0.571, 7.043], [3.121, 4.092, 7.461], [7.65, 7.849, 12.358], [0.894, 9.4, 9.649], [9.621, 9.277, 11.46], [8.508, 2.124, 5.038], [1.121, 0.487, 11.794], [9.2, 8.319, 5.655], [1.769, 8.372, 8.773], [8.0, 7.351, 5.049], [5.628, 1.012, 9.543], [5.835, 0.018, 8.296], [8.706, 8.006, 11.104], [1.862, 1.843, 8.555], [3.276, 1.653, 5.409], [4.577, 7.803, 8.78], [8.243, 2.007, 9.644], [3.05, 4.957, 8.807], [0.601, 4.742, 10.128], [2.012, 5.498, 9.941], [8.587, 4.352, 10.749], [1.517, 6.922, 9.436], [7.012, 6.582, 7.326], [9.612, 5.415, 10.158], [3.934, 6.487, 5.948], [3.303, 8.705, 9.199], [9.583, 1.3, 7.275], [5.411, 6.386, 5.254], [4.66, 1.943, 6.228], [0.157, 7.94, 5.006], [6.974, 6.236, 5.725], [1.612, 8.453, 12.144], [3.189, 1.768, 9.413], [8.33, 2.798, 11.062], [1.915, 0.639, 7.464], [9.534, 1.0, 5.671], [1.792, 3.168, 7.593], [2.84, 7.321, 5.089], [8.152, 7.243, 8.286], [7.395, 0.229, 7.89], [2.162, 9.77, 5.203], [4.149, 7.168, 7.389], [7.429, 4.682, 5.407], [3.195, 5.057, 6.173], [1.643, 8.293, 5.586], [4.324, 1.251, 11.644], [4.988, 6.554, 9.73], [9.048, 9.944, 5.404], [7.467, 2.858, 7.32], [9.645, 6.688, 11.163], [4.875, 3.589, 10.113], [6.022, 3.971, 12.702], [4.41, 3.12, 7.317], [1.981, 0.748, 5.818], [4.542, 1.993, 10.217], [0.7, 1.944, 9.682], [5.707, 8.936, 8.57], [1.601, 3.076, 12.063], [7.337, 3.072, 5.712], [9.196, 7.953, 7.258], [1.437, 8.235, 7.183], [0.74, 9.5, 11.289], [5.421, 5.418, 16.921], [0.682, 10.345, 18.975], [2.233, 2.261, 22.275], [0.481, 8.66, 22.699], [5.498, 1.262, 14.357], [2.236, 11.508, 20.691], [7.491, 4.906, 19.082], [5.734, 11.515, 20.688], [9.232, 2.262, 22.273], [5.734, 8.988, 20.888], [9.026, 11.303, 18.44], [5.733, 2.265, 22.272], [7.745, 7.208, 18.045], [2.397, 8.26, 18.154], [5.733, 3.738, 20.882], [6.082, 6.337, 18.554], [7.484, 10.102, 21.171], [7.484, 6.219, 22.644], [5.733, 7.514, 22.276], [0.485, 4.847, 21.173], [3.984, 6.218, 22.648], [0.51, 5.151, 19.141], [2.664, 8.02, 13.794], [2.549, 4.052, 13.556], [6.662, 7.524, 15.154], [3.889, 10.412, 19.049], [3.919, 8.117, 15.811], [4.246, 6.878, 13.512], [0.483, 6.217, 22.644], [9.234, 8.983, 20.878], [1.787, 6.029, 13.865], [7.486, 8.662, 22.698], [7.492, 1.984, 17.933], [7.484, 4.852, 21.17], [2.233, 8.98, 20.885], [0.991, 4.01, 15.058], [3.982, 10.1, 21.175], [9.162, 5.909, 18.497], [7.484, 11.469, 22.646], [0.482, 11.467, 22.642], [1.248, 8.114, 15.348], [2.233, 3.73, 20.884], [4.282, 2.389, 18.198], [9.375, 6.616, 14.606], [3.981, 8.66, 22.703], [0.659, 6.096, 15.528], [9.234, 3.733, 20.884], [9.502, 10.023, 17.049], [3.796, 5.213, 18.954], [2.038, 6.374, 18.646], [3.983, 4.851, 21.173], [5.268, 5.968, 14.902], [3.851, 4.485, 15.178], [2.311, 11.683, 18.511], [2.233, 7.511, 22.277], [5.733, 6.266, 20.69], [3.983, 3.41, 22.699], [3.985, 11.469, 22.648], [3.745, 4.099, 17.162], [7.482, 3.412, 22.697], [9.231, 11.511, 20.688], [2.076, 2.762, 17.094], [5.877, 11.56, 18.504], [9.234, 6.26, 20.687], [0.483, 3.408, 22.702], [4.94, 7.996, 18.338], [0.704, 9.112, 17.124], [2.187, 5.504, 16.881], [9.233, 7.513, 22.271], [3.502, 9.926, 13.692], [0.484, 10.097, 21.17], [2.236, 6.259, 20.692], [6.522, 4.716, 14.052], [2.434, 10.397, 16.912], [9.847, 1.967, 15.732], [8.113, 7.821, 14.163], [4.484, 3.433, 12.906], [9.729, 4.744, 16.81], [4.042, 1.144, 13.481], [0.135, 7.178, 17.567], [5.307, 10.34, 16.938], [4.01, 9.121, 17.284], [2.77, 2.099, 14.321], [0.028, 2.329, 18.291], [8.738, 9.347, 14.525], [7.403, 10.252, 19.121], [0.206, 3.143, 16.595], [5.847, 5.248, 11.684]]}, "run_times": ["melt and quench of 2 cells with the learned potential PET-MAD, 64 runs (160 atoms): 2,167 to 4,503 s each on 4 vCPUs (AMD EPYC, Intel Xeon).", "r²SCAN relaxation, 128 runs (160 atoms): 120 to 863 s each on 16 vCPUs (AMD EPYC, Intel Xeon).", "HSE06 single point, 4 runs (160 atoms): 440 to 1,287 s each on 16 vCPUs (AMD EPYC, Intel Xeon)."]}